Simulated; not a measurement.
{"formula": "FePt2Ag", "space_group": "R-3m", "property": "electric field gradients and quadrupole couplings", "method": {"name": "r²SCAN", "program": "dft", "known_error": "These runs use the DFT code's usual PAW data, as the ground state did."}, "notes": ["The gradients are for atoms at rest. Vzz is the tensor's principal value of largest size.", "Spin–orbit coupling is left out, which can move the gradients at and beside Pt. In our tests it moved some heavy elements' by next to nothing, and Bi's in Bi₂Se₃ by over half.", "We haven't compared a gradient at Pt with measurement, so the known error doesn't cover it.", "The gradients are those of the magnetic state, whose order, uneven filling of the orbitals or slight distortion can give a site a gradient or an asymmetry that the structure's symmetry forbids. Where it makes a site's atoms differ, the largest is given.", "The remaining notes are on the crystal's structure and ground state.", "r²SCAN puts the magnetic metals Cr, Fe and Co too low in energy beside many of their compounds, so one that has been made can seem unstable, most of all where that element is among its competing phases.", "r²SCAN can give a metal moments that are too large, or that the real one lacks, and can choose the wrong order."], "caution": "Some of these results are doubtful; see the notes after them.", "values": {"sites": {"Fe": {"Vzz_1e21_V_per_m2": -2.41, "asymmetry": 0.0}, "Pt": {"Vzz_1e21_V_per_m2": 11.1, "asymmetry": 0.0, "Vzz_axis": "along c"}, "Ag": {"Vzz_1e21_V_per_m2": -2.82, "asymmetry": 0.0}}}, "structure": {"cell": {"a": 2.774, "c": 27.15}, "sites": [["Fe", "3a", 0, 0, 0], ["Pt", "6c", 0, 0, 0.2566], ["Ag", "3b", 0, 0, 0.5]], "relaxed_in": "r²SCAN", "starting_structure": "a calculated one from the Alexandria database"}, "ground_state": {"method": "r²SCAN", "program": "dft", "energy_above_hull_meV_per_atom": 62, "magnetic_order": "ferromagnetic", "kind_of_order_is_decided_in_this_method": false}, "notes_on_the_results": {"notes": ["By Löwdin's projections in the DFT code, Pt's d orbitals hold 9.06 electrons, and dxy + dx²−y² − (dxz + dyz)/2 − dz² is −0.11, with z along the axis of Vzz. These counts move charge from anions to cations, so they compare only between sites with like neighbours, and to about 0.03 electron. A positive imbalance makes Vzz more positive, but uneven p orbitals, which aren't counted, often outweigh it.", "The gradient at Pt is what is left of large parts that cancel.", "At Fe and Ag, a coarser mesh of k-points may change the gradient by up to a quarter, or by 0.04 × 10²¹ V/m² where it is small.", "The remaining notes are on the crystal's structure and ground state.", "The magnetic order is undecided, since the lowest states are too close to rank with confidence."]}, "run_times": {"this_property": ["r²SCAN single point with electric field gradients (4 atoms, 16,000 k-points, spin-polarised): 90 s on 16 vCPUs (Intel Xeon).", "r²SCAN single point with electric field gradients on a coarser k-mesh as a check (4 atoms, 6,912 k-points, spin-polarised): 3.4 min on 4 vCPUs (Intel Xeon).", "r²SCAN single point (4 atoms, 3,456 k-points, spin-polarised): 79 s on 4 vCPUs (AMD EPYC).", "Together these used 43 vCPU-minutes."]}}